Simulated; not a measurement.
{"formula": "HfRh", "space_group": "Pm-3m", "property": "relaxed structure and ground state", "method": {"name": "LDA", "program": "dft", "in_general": "The crystal is relaxed with density functional theory in a plane-wave PAW code, using LDA, the local density approximation, with spin. DFT starts from a learned potential's guess (PET-MAD or PET-OMat) where that lies near the starting structure, and from the starting structure too where the guess goes far. A few collinear magnetic orders are tried wherever a moment survives, and the relaxation keeps the starting symmetry unless such an order lowers it. All this is at 0 K, for perfectly ordered crystals, without zero-point energy, spin–orbit coupling, a Hubbard U or long-range dispersion forces.", "caveats": ["Its PAW files were made for PBE, and in tests two programs' LDA formation energies typically differed by 0.01 eV per atom, and by 0.02 in oxides."]}, "values": {"volume_Å3_per_atom": 16.44, "density_g_per_cm3": 14.21, "formation_energy_eV_per_atom": -0.825, "band_gap_eV": 0.0, "magnetic_order": "none"}, "structure": {"cell": {"a": 3.204}, "sites": [["Hf", "1a", 0, 0, 0], ["Rh", "1b", 0.5, 0.5, 0.5]], "relaxed_in": "LDA", "starting_structure": "a measured one from the Crystallography Open Database", "before_relaxation": {"space_group": "Pm-3m", "cell": {"a": 3.227}, "sites": [["Hf", "1a", 0, 0, 0], ["Rh", "1b", 0.5, 0.5, 0.5]]}}, "measured": ["Measured at an unlisted temperature: a = 3.227 Å (Zeitschrift für Metallkunde 55, 704, 1964; COD 1522742). The relaxed volume is 2.1% smaller."], "notes_on_the_results": {"notes": ["Relaxed HfRh: space group Pm-3m, 2 atoms in the primitive cell, 16.44 Å³ per atom, 14.21 g/cm³", "Neighbours: Hf has 8 Rh at 2.77 Å and 6 Hf at 3.20 Å. Rh has 8 Hf at 2.77 Å and 6 Rh at 3.20 Å.", "Formation energy: −0.825 eV per atom, from hcp Hf (space group P6_3/mmc) and fcc Rh (space group Fm-3m).", "Magnetism: no moments. No lower state came from starting with parallel or opposed spins.", "Band gap (LDA): none, so it is a metal. The density of states at the Fermi level, averaged over about 0.1 eV, is 0.89 per eV per atom."]}, "run_times": {"this_calculation": ["LDA single point, 13 runs: from 1 s (2 atoms, 256 k-points, spin-polarised) to 18 s (4 atoms, 1,024 k-points, spin-polarised, light settings) on 4 vCPUs, summing to 76 s.", "LDA relaxation, 2 runs (2 atoms): 5 s (2,916 k-points, 5 steps) and 7 s (6,912 k-points, 4 steps) on 4 vCPUs (AMD EPYC).", "LDA single point with band energies (2 atoms, 1,372 k-points, bands at 231 k-points): 2 s on 4 vCPUs (AMD EPYC).", "Together these used 6.0 vCPU-minutes."]}}